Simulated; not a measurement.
{"formula": "Y4BiAsTe2", "space_group": "P2/m", "property": "Bader charges", "method": {"name": "r²SCAN+rVV10, with Bader's analysis of the density", "program": "our DFT code", "known_error": "In our tests on over 100 crystals, our DFT code's and VASP's mean charges of an element differed by 0.01 e in the median, and by about 0.3 e at most, in perchlorates, where our DFT code's match a calculation with all the electrons."}, "notes": ["Sites are numbered by element in the order of the structure's list, and are given only where an element's atoms differ by 0.05 e or more.", "A Bader charge is not an oxidation state: in a salt it's usually smaller, and in an alloy it also counts how the atoms share the space.", "Our own script averages the atoms' charges, and gives any maximum of the density on a bond between two like atoms of a non-metal or metalloid to those atoms.", "Electrons between the atoms, as in an electride, count as an atom's unless the density has a maximum there.", "The values leave out spin–orbit coupling."], "values": {"mean_charges_e": {"Y": 1.7, "Bi": -1.78, "As": -2.05, "Te": -1.49}, "charges_of_unlike_sites_e": {"Te1": -1.45, "Te2": -1.54}, "mean_basin_volumes_Å3": {"Y": 16.9, "Bi": 41.8, "As": 35.5, "Te": 41.3}}, "structure": {"cell": {"a": 7.483, "b": 4.292, "c": 7.492, "beta": 109.15}, "sites": [["Y", "2m", 0.2251, 0, 0.7267], ["Y", "2n", 0.2353, 0.5, 0.2619], ["Bi", "1a", 0, 0, 0], ["As", "1f", 0, 0.5, 0.5], ["Te", "1e", 0.5, 0.5, 0], ["Te", "1g", 0.5, 0, 0.5]], "relaxed_in": "r²SCAN+rVV10", "starting_structure": "a calculated one from the Alexandria database"}, "ground_state": {"method": "r²SCAN+rVV10", "program": "our DFT code", "energy_above_hull_meV_per_atom": 29, "magnetic_order": "none"}, "run_times": {"this_property": ["Our DFT code, r²SCAN+rVV10 single point with Bader charges (8 atoms, 384 k-points): 10 s on 16 vCPUs (AMD EPYC)."]}}